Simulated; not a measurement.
{"formula": "Co2TiGa", "space_group": "Fm-3m", "property": "shifts of the vibrations at Γ with pressure", "method": {"name": "harmonic modes at Γ, from force constants by displacements in r²SCAN, in cells with 2% less and more volume, with the shape and atoms relaxed, in the same magnetic order", "program": "The DFT code, with our own scripts for the modes and their slopes", "known_error": "In our only test on a metal, Sb, the slope was nearly twice the measured one, while in 14 insulators without moments, half of 62 measured slopes, all under 10 cm⁻¹ per GPa, were met within 0.4."}, "notes": ["A Grüneisen parameter is −d ln ν/d ln V, and a slope is that times the frequency over the bulk modulus, both at zero pressure and 0 K.", "In our tests on 20 non-magnetic metals in r²SCAN, 1.5 times the k-points along each axis changed the highest line's Grüneisen parameter by 3% or less in 18, and by 10 and 14% in the other two.", "The magnetic order lowers the symmetry, and so splits some lines. Their means are given.", "In our tests, two codes' Grüneisen parameters differed by up to 0.15 for lines above 170 cm⁻¹, and mostly by up to 0.4 for those from 90 to 150, and none under 90 was compared.", "The k-points can move a metal's low modes far: in our tests a denser mesh raised one by half in one metal, and made a large imaginary one real in another.", "The remaining notes are on the crystal's structure and ground state.", "r²SCAN can give a metal moments that are too large, or that the real one lacks, and can choose the wrong order."], "caution": "Some of these results are doubtful; see the notes after them.", "structure": {"cell": {"a": 5.817}, "sites": [["Co", "8c", 0.25, 0.25, 0.25], ["Ti", "4a", 0, 0, 0], ["Ga", "4b", 0.5, 0.5, 0.5]], "relaxed_in": "r²SCAN", "starting_structure": "a measured one from the Crystallography Open Database"}, "values": {"highest_mode_slope_cm-1_per_GPa": 2.5, "highest_mode_gruneisen_parameter": 1.54, "least_gruneisen_parameter_of_modes_from_50_cm-1": 1.54, "modes": [{"frequency_cm-1": 231, "symmetry": "T1u", "allowed_in": "infrared", "gruneisen_parameter": 1.85, "slope_cm-1_per_GPa": 2.4, "kinetic_energy_and_motion": "Ga 70%, Co 25%"}, {"frequency_cm-1": 232, "symmetry": "T2g", "allowed_in": "Raman", "gruneisen_parameter": 1.75, "slope_cm-1_per_GPa": 2.3, "kinetic_energy_and_motion": "Co 100%"}, {"frequency_cm-1": 281, "symmetry": "T1u", "allowed_in": "infrared", "gruneisen_parameter": 1.54, "slope_cm-1_per_GPa": 2.5, "kinetic_energy_and_motion": "Ti 75%, Co 25%"}], "bulk_modulus_GPa": 175}, "ground_state": {"method": "r²SCAN", "program": "dft", "energy_above_hull_meV_per_atom": 0, "magnetic_order": "antiferromagnetic"}, "notes_on_the_results": {"notes": ["If it's really a metal, free electrons largely hide the infrared lines.", "A separate calculation of its harmonic spectrum, by frozen waves, found no imaginary mode at its own wavevectors.", "The remaining notes are on the crystal's structure and ground state.", "In its magnetic order, a distortion strains the crystal by up to 2.5%, which is averaged out in the structure that is given."]}, "run_times": {"this_property": ["r²SCAN relaxation in a fixed cell, 5 runs (8 atoms, 864 k-points, spin-polarised, 1 step): 12 to 17 s each on 16 vCPUs (AMD EPYC), summing to 71 s.", "r²SCAN finite-difference Γ-point phonons with their ground state, 3 runs (8 atoms, 864 k-points, spin-polarised): 5.7 to 6.3 min each on 16 vCPUs (AMD EPYC), summing to 18 min.", "Together these used 5.1 vCPU-hours."]}}